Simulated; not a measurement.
{"formula": "Mg3Ag3Zn2Ga", "space_group": "P-62m", "property": "Bader charges", "method": {"name": "r²SCAN, with Bader's analysis of the density", "program": "our DFT code", "known_error": "In our tests on over 100 crystals, our DFT code's and VASP's mean charges of an element differed by 0.01 e in the median, and by about 0.3 e at most, in perchlorates, where our DFT code's match a calculation with all the electrons."}, "notes": ["A Bader charge is not an oxidation state: in a salt it's usually smaller, and in an alloy it also counts how the atoms share the space.", "Our own script averages the atoms' charges, and gives any maximum of the density on a bond between two like atoms of a non-metal or metalloid to those atoms.", "Electrons between the atoms, as in an electride, count as an atom's unless the density has a maximum there."], "structure": {"cell": {"a": 7.76, "c": 2.947}, "sites": [["Mg", "3f", 0.3001, 0, 0], ["Ag", "3g", 0.628, 0, 0.5], ["Zn", "2c", "1/3", "2/3", 0], ["Ga", "1b", 0, 0, 0.5]], "relaxed_in": "r²SCAN", "starting_structure": "a calculated one from the Alexandria database"}, "values": {"mean_charges_e": {"Mg": 1.54, "Ag": -0.84, "Zn": -0.33, "Ga": -1.45}, "mean_basin_volumes_Å3": {"Mg": 6.3, "Ag": 23.7, "Zn": 18.5, "Ga": 26.8}}, "ground_state": {"method": "r²SCAN", "program": "our DFT code", "energy_above_hull_meV_per_atom": 76, "magnetic_order": "none"}, "run_times": {"this_property": ["Our DFT code, r²SCAN single point with Bader charges (9 atoms, 833 k-points): 31 s on 4 vCPUs (AMD EPYC)."]}}